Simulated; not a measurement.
{"formula": "La5Y7", "space_group": "C2/m", "property": "electric field gradients and quadrupole couplings", "method": {"name": "r²SCAN", "program": "dft", "known_error": "In our tests on 74 crystals, none a known magnet or with a U, 83 quadrupole couplings lay typically 10% from the measured ones, but small ones can be far off, and in four salts with nearly degenerate d orbitals Fe's Mössbauer splittings were mostly 1.6 to 3 times too large."}, "notes": ["The gradients are for atoms at rest. Vzz is the tensor's principal value of largest size. A coupling is the size of eQVzz/h, for the isotope's tabulated quadrupole moment Q (Stone, IAEA, INDC(NDS)-0833, 2021). A site's number counts its element's sites in the structure's order.", "The gradients are those of the magnetic state, whose order, uneven filling of the orbitals or slight distortion can give a site a gradient or an asymmetry that the structure's symmetry forbids. Where it makes a site's atoms differ, the largest is given. An NQR line leaves out the hyperfine field of that order, which would split it.", "The remaining notes are on the crystal's structure and ground state.", "r²SCAN can give a metal moments that are too large, or that the real one lacks, and can choose the wrong order."], "caution": "Some of these results are doubtful; see the notes after them.", "values": {"sites": {"La1": {"Vzz_1e21_V_per_m2": -4.54, "asymmetry": 0.62, "Vzz_axis": "at 68° to its shortest bond (to Y)", "isotope": "139La", "quadrupole_coupling_size_MHz": 22.6, "highest_NQR_line_MHz": 4.65}, "La2": {"Vzz_1e21_V_per_m2": -3.0, "asymmetry": 0.81, "Vzz_axis": "at 49° to its shortest bond (to Y)", "isotope": "139La", "quadrupole_coupling_size_MHz": 15.0, "highest_NQR_line_MHz": 2.98}, "La3": {"Vzz_1e21_V_per_m2": -3.85, "asymmetry": 0.77, "Vzz_axis": "at 85° to its shortest bond (to Y)", "isotope": "139La", "quadrupole_coupling_size_MHz": 19.2, "highest_NQR_line_MHz": 3.85}, "Y1": {"Vzz_1e21_V_per_m2": 2.43, "asymmetry": 0.88}, "Y2": {"Vzz_1e21_V_per_m2": -2.11, "asymmetry": 0.46}, "Y3": {"Vzz_1e21_V_per_m2": 2.05, "asymmetry": 0.62}, "Y4": {"Vzz_1e21_V_per_m2": 1.99, "asymmetry": 0.54}}}, "structure": {"cell": {"a": 19.257, "b": 3.707, "c": 13.507, "beta": 118.34}, "sites": [["La", "2a", 0, 0, 0], ["La", "4i", 0.1649, 0, 0.4963], ["La", "4i", 0.3058, 0, 0.2506], ["Y", "2d", 0, 0.5, 0.5], ["Y", "4i", 0.0263, 0, 0.7505], ["Y", "4i", 0.3341, 0, 0.0038], ["Y", "4i", 0.3628, 0, 0.7526]], "relaxed_in": "r²SCAN", "starting_structure": "a calculated one from the Alexandria database"}, "ground_state": {"method": "r²SCAN", "program": "dft", "energy_above_hull_meV_per_atom": 13, "magnetic_order": "antiferromagnetic"}, "notes_on_the_results": {"notes": ["At Y1, Y2, Y3 and Y4, a coarser mesh of k-points may change the gradient by up to a quarter, or by 0.04 × 10²¹ V/m² where it is small.", "Where the asymmetry is near 1, Vzz's sign and axis say little."]}, "run_times": {"this_property": ["r²SCAN single point with electric field gradients (12 atoms, 432 k-points, spin-polarised): 21 min on 32 vCPUs (AMD EPYC).", "r²SCAN single point with electric field gradients (12 atoms, 240 k-points, spin-polarised): 26 min on 16 vCPUs (AMD EPYC).", "Together these used 18 vCPU-hours."]}}